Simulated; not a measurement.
{"formula": "TiNiRuGa", "space_group": "F-43m", "property": "Mössbauer parameters", "of": {"nucleus": "99Ru"}, "method": {"name": "r²SCAN", "program": "dft", "known_error": "In our tests its isomer shifts missed 11 measured ones by 0.06 mm/s on average, of a range of 1.9."}, "notes": ["The parameters are for atoms at rest. Velocities are for the γ ray of 89.4 keV.", "The hyperfine field rests on the calculated magnetic order, leaves out its orbital and dipolar parts, which can be as large, and isn't given as a value. In our tests on two oxides, with parallel spins, it was 0.9 and 2.9 times the measured one.", "The isomer shift is against Ru metal, from the density at the nucleus by a straight line that is fitted to the measured shifts of 11 sites. Four of those are complex ions, which we calculated in salts of our own choice."], "caution": "The crystal's structure or ground state is in some doubt; see the notes after the results.", "values": {"sites": {"Ru": {"isomer_shift_mm_per_s": -0.21, "quadrupole_coupling_mm_per_s": 0, "contact_hyperfine_field_T": null}}}, "structure": {"cell": {"a": 5.968}, "sites": [["Ti", "4a", 0, 0, 0], ["Ni", "4c", 0.25, 0.25, 0.25], ["Ru", "4d", 0.75, 0.75, 0.75], ["Ga", "4b", 0.5, 0.5, 0.5]], "relaxed_in": "r²SCAN", "starting_structure": "a calculated one from the Open Quantum Materials Database"}, "ground_state": {"method": "r²SCAN", "program": "dft", "energy_above_hull_meV_per_atom": 38, "magnetic_order": "ferromagnetic"}, "notes_on_the_results": {"notes": ["At Ru the calculation gives a contact hyperfine field of +37.0 T, counted as positive along the crystal's net spin moment.", "By Löwdin's projections, Ru's d orbitals hold 7.55 electrons. These counts move charge from anions to cations, so they compare only between sites with like neighbours, and to about 0.03 electron.", "The remaining notes are on the crystal's structure and ground state.", "DFT often gives a metal weak moments that the real one lacks, so this one's may not be real."]}, "run_times": {"this_property": ["r²SCAN single point with electric field gradients (4 atoms, 27×27×27 k-mesh, spin-polarised): 74 s on 16 vCPUs (AMD EPYC).", "r²SCAN single point with electric field gradients (4 atoms, 19×19×19 k-mesh, spin-polarised): 1.9 min on 4 vCPUs (AMD EPYC).", "r²SCAN single point (4 atoms, 16×16×16 k-mesh, spin-polarised): 90 s on 4 vCPUs (AMD EPYC).", "Together these used 33 vCPU-minutes."]}}